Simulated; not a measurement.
{"series": "The structure and bands of amorphous In–Ga oxides", "what_changes": "Ga's share of the cations, and the rate of cooling where the members' names differ in it", "about": "These values are gathered from the members' own records, and the series may have further members that aren't given here. A pair of members is compared in the methods that have both. The methods disagree on it if two put it in opposite orders, each by more than any stated margin, and it's otherwise too close to tell if one is within that margin. Signs are counted likewise. A percentage is null where the mean size is within the margin. Agreement between methods doesn't show that they're right.", "quantities": [{"quantity": "gap, in eV", "methods_and_checks": ["Plane-wave PAW calculations in the DFT code, on periodic amorphous cells of about 72 metal atoms, which a learned potential quenched and r²SCAN relaxed. The other methods are single points there, and the nuclei are at rest. DD-PBE0 has 1/ε∞ of exact exchange, and HISS is a double range-separated hybrid. DD-RSH-CAM has Thomas and Fermi's range here, counting the d shells, which isn't fitted to ε(q) as the published method's is. Each value is from six to eight cells, which the methods share, so they can agree on a difference that is only the cells' scatter. Cells that began to crystallise were dropped, and r²SCAN aged the rest by keeping the lower forms that passing defects set off. Real films are sputtered or grown, and not quenched. The gap is from the highest filled level to the lowest empty one. The former is a localised tail state, so it isn't a Tauc gap. Before any ageing, eight cells of InGaZnO₄ that were three times as large had mean gaps at Γ 11 ± 4% narrower in r²SCAN and 7 ± 2% in HSE06 than eight of this size (with standard errors). So the gap isn't converged in size, probably since a larger cell holds a deeper tail state. Against measured films, r²SCAN's densities of InGaZnO₄, In₂O₃ and Ga₂O₃ were 2.3% off and the peaks of six bond lengths 0.9% (root mean squares), within our bars of 5 and 2%. Ten measured gaps, of eight compositions from In:Ga:Zn 1:0:1 to Ga₂O₃, were compared with the nearest of ours. On average HSE06's were 21% too narrow, which misses our bar of 15%, r²SCAN's 56%, TASK's 25% and those of G₀W₀ on r²SCAN 6%, while HISS's were 8% too wide, DD-PBE0's 9% and DD-RSH-CAM's 34%. A measured gap is an extrapolated onset, which leaves out the tail states that set these. HSE06's changes with composition were off by 18% of the measured changes (0.14 eV), within our bar of 50%. With no bar set, for InGaZnO₄ and Ga₂O₃ the root of DD-PBE0's ε∞ was 3 to 5% under the refractive index at 620 to 980 nm, and that ε∞ with the ions' part was 1 and 10% over the static permittivity. The masses and edges weren't checked."], "members": [{"member": "In:Ga:Zn = 1:0:0, cooled at 30 K/ps", "note": "r²SCAN's standard error over 7 cells is 0.03. The two DD hybrids take 1/ε∞ = 0.243.", "r²SCAN": 1.04, "TASK": 1.95, "HSE06": 1.99, "HISS": 2.92, "DD-PBE0": 2.61, "DD-RSH-CAM": 3.32, "G₀W₀ on r²SCAN": 2.14}, {"member": "In:Ga:Zn = 3:1:0, cooled at 10 K/ps", "note": "r²SCAN's standard error over 8 cells is 0.02. The two DD hybrids take 1/ε∞ = 0.255.", "r²SCAN": 1.3, "TASK": 2.24, "HSE06": 2.27, "HISS": 3.22, "DD-PBE0": 3.01, "DD-RSH-CAM": 3.71, "G₀W₀ on r²SCAN": 2.54}, {"member": "In:Ga:Zn = 2:1:0, cooled at 10 K/ps", "note": "r²SCAN's standard error over 8 cells is 0.03. The two DD hybrids take 1/ε∞ = 0.259.", "r²SCAN": 1.44, "TASK": 2.41, "HSE06": 2.44, "HISS": 3.4, "DD-PBE0": 3.22, "DD-RSH-CAM": 3.93, "G₀W₀ on r²SCAN": 2.74}, {"member": "In:Ga:Zn = 1:1:0, cooled at 10 K/ps", "note": "r²SCAN's standard error over 8 cells is 0.05. The two DD hybrids take 1/ε∞ = 0.275.", "r²SCAN": 1.61, "TASK": 2.63, "HSE06": 2.66, "HISS": 3.63, "DD-PBE0": 3.6, "DD-RSH-CAM": 4.32, "G₀W₀ on r²SCAN": 3.05}, {"member": "In:Ga:Zn = 1:2:0, cooled at 10 K/ps", "note": "r²SCAN's standard error over 8 cells is 0.04. The two DD hybrids take 1/ε∞ = 0.284.", "r²SCAN": 1.85, "TASK": 2.91, "HSE06": 2.92, "HISS": 3.9, "DD-PBE0": 3.95, "DD-RSH-CAM": 4.66, "G₀W₀ on r²SCAN": 3.4}, {"member": "In:Ga:Zn = 1:5:0, cooled at 10 K/ps", "note": "r²SCAN's standard error over 8 cells is 0.05. The two DD hybrids take 1/ε∞ = 0.298.", "r²SCAN": 2.0, "TASK": 3.13, "HSE06": 3.12, "HISS": 4.13, "DD-PBE0": 4.31, "DD-RSH-CAM": 5.06, "G₀W₀ on r²SCAN": 3.72}, {"member": "In:Ga:Zn = 0:1:0, cooled at 10 K/ps", "note": "r²SCAN's standard error over 8 cells is 0.04. The two DD hybrids take 1/ε∞ = 0.307.", "r²SCAN": 2.41, "TASK": 3.61, "HSE06": 3.57, "HISS": 4.62, "DD-PBE0": 4.87, "DD-RSH-CAM": 5.63, "G₀W₀ on r²SCAN": 4.28}], "agreement": {"margin": 0.1, "all methods": {"on_each_member's_sign": {"agree": 7, "disagree": 0}, "on_each_pair's_order": {"agree": 21, "disagree": 0}}, "TASK against r²SCAN": {"on_each_member's_sign": {"agree": 7, "disagree": 0}, "on_each_pair's_order": {"agree": 21, "disagree": 0}, "mean_difference": 1.03, "mean_absolute_difference_as_percent_of_the_mean_size": 62.1, "mean_absolute_difference_in_changes_between_members_as_percent_of_their_mean_size": 22.6}, "HSE06 against r²SCAN": {"on_each_member's_sign": {"agree": 7, "disagree": 0}, "on_each_pair's_order": {"agree": 21, "disagree": 0}, "mean_difference": 1.05, "mean_absolute_difference_as_percent_of_the_mean_size": 62.8, "mean_absolute_difference_in_changes_between_members_as_percent_of_their_mean_size": 16.9}, "HISS against r²SCAN": {"on_each_member's_sign": {"agree": 7, "disagree": 0}, "on_each_pair's_order": {"agree": 21, "disagree": 0}, "mean_difference": 2.02, "mean_absolute_difference_as_percent_of_the_mean_size": 121.6, "mean_absolute_difference_in_changes_between_members_as_percent_of_their_mean_size": 25.3}, "DD-PBE0 against r²SCAN": {"on_each_member's_sign": {"agree": 7, "disagree": 0}, "on_each_pair's_order": {"agree": 21, "disagree": 0}, "mean_difference": 1.99, "mean_absolute_difference_as_percent_of_the_mean_size": 119.5, "mean_absolute_difference_in_changes_between_members_as_percent_of_their_mean_size": 70.8}, "DD-RSH-CAM against r²SCAN": {"on_each_member's_sign": {"agree": 7, "disagree": 0}, "on_each_pair's_order": {"agree": 21, "disagree": 0}, "mean_difference": 2.71, "mean_absolute_difference_as_percent_of_the_mean_size": 162.9, "mean_absolute_difference_in_changes_between_members_as_percent_of_their_mean_size": 75.0}, "G₀W₀ on r²SCAN against r²SCAN": {"on_each_member's_sign": {"agree": 7, "disagree": 0}, "on_each_pair's_order": {"agree": 21, "disagree": 0}, "mean_difference": 1.46, "mean_absolute_difference_as_percent_of_the_mean_size": 87.7, "mean_absolute_difference_in_changes_between_members_as_percent_of_their_mean_size": 59.5}}}, {"quantity": "valence edge against a reference at the O atoms, in eV", "methods_and_checks": ["Plane-wave PAW calculations in the DFT code, on periodic amorphous cells of about 72 metal atoms, which a learned potential quenched and r²SCAN relaxed. The other methods are single points there, and the nuclei are at rest. DD-PBE0 has 1/ε∞ of exact exchange, and HISS is a double range-separated hybrid. DD-RSH-CAM has Thomas and Fermi's range here, counting the d shells, which isn't fitted to ε(q) as the published method's is. Each value is from six to eight cells, which the methods share, so they can agree on a difference that is only the cells' scatter. Cells that began to crystallise were dropped, and r²SCAN aged the rest by keeping the lower forms that passing defects set off. Real films are sputtered or grown, and not quenched. An edge's zero is the electrostatic potential within 0.5 Å of the O nuclei, less the free atom's, as a mean. It depends on the PAW datasets, so only changes between films in one method mean anything. Those aren't band offsets, since the zero moves with O's neighbours, as a core level does. Before any ageing, eight cells of InGaZnO₄ that were three times as large had mean gaps at Γ 11 ± 4% narrower in r²SCAN and 7 ± 2% in HSE06 than eight of this size (with standard errors). So the gap isn't converged in size, probably since a larger cell holds a deeper tail state."], "members": [{"member": "In:Ga:Zn = 1:0:0, cooled at 30 K/ps", "note": "r²SCAN's standard error over 7 cells is 0.03. The two DD hybrids take 1/ε∞ = 0.243.", "r²SCAN": -10.49, "TASK": -11.04, "HSE06": -11.2, "HISS": -12.25, "DD-PBE0": -11.56, "DD-RSH-CAM": -12.3}, {"member": "In:Ga:Zn = 3:1:0, cooled at 10 K/ps", "note": "r²SCAN's standard error over 8 cells is 0.02. The two DD hybrids take 1/ε∞ = 0.255.", "r²SCAN": -10.43, "TASK": -10.97, "HSE06": -11.15, "HISS": -12.19, "DD-PBE0": -11.6, "DD-RSH-CAM": -12.32}, {"member": "In:Ga:Zn = 2:1:0, cooled at 10 K/ps", "note": "r²SCAN's standard error over 8 cells is 0.02. The two DD hybrids take 1/ε∞ = 0.259.", "r²SCAN": -10.45, "TASK": -11.0, "HSE06": -11.18, "HISS": -12.22, "DD-PBE0": -11.66, "DD-RSH-CAM": -12.39}, {"member": "In:Ga:Zn = 1:1:0, cooled at 10 K/ps", "note": "r²SCAN's standard error over 8 cells is 0.05. The two DD hybrids take 1/ε∞ = 0.275.", "r²SCAN": -10.37, "TASK": -10.91, "HSE06": -11.12, "HISS": -12.18, "DD-PBE0": -11.72, "DD-RSH-CAM": -12.46}, {"member": "In:Ga:Zn = 1:2:0, cooled at 10 K/ps", "note": "r²SCAN's standard error over 8 cells is 0.03. The two DD hybrids take 1/ε∞ = 0.284.", "r²SCAN": -10.34, "TASK": -10.89, "HSE06": -11.11, "HISS": -12.15, "DD-PBE0": -11.76, "DD-RSH-CAM": -12.48}, {"member": "In:Ga:Zn = 1:5:0, cooled at 10 K/ps", "note": "r²SCAN's standard error over 8 cells is 0.05. The two DD hybrids take 1/ε∞ = 0.298.", "r²SCAN": -10.21, "TASK": -10.75, "HSE06": -10.99, "HISS": -12.05, "DD-PBE0": -11.76, "DD-RSH-CAM": -12.5}, {"member": "In:Ga:Zn = 0:1:0, cooled at 10 K/ps", "note": "r²SCAN's standard error over 8 cells is 0.03. The two DD hybrids take 1/ε∞ = 0.307.", "r²SCAN": -10.23, "TASK": -10.78, "HSE06": -11.03, "HISS": -12.1, "DD-PBE0": -11.87, "DD-RSH-CAM": -12.6}], "agreement": {"margin": 0.09, "all methods": {"on_each_member's_sign": {"agree": 7, "disagree": 0}, "on_each_pair's_order": {"agree": 0, "disagree": 11, "too_close_to_tell": 10}}, "TASK against r²SCAN": {"on_each_member's_sign": {"agree": 7, "disagree": 0}, "on_each_pair's_order": {"agree": 13, "disagree": 0, "too_close_to_tell": 8}, "mean_difference": -0.546, "mean_absolute_difference_as_percent_of_the_mean_size": 5.3, "mean_absolute_difference_in_changes_between_members_as_percent_of_their_mean_size": 4.4}, "HSE06 against r²SCAN": {"on_each_member's_sign": {"agree": 7, "disagree": 0}, "on_each_pair's_order": {"agree": 8, "disagree": 0, "too_close_to_tell": 13}, "mean_difference": -0.751, "mean_absolute_difference_as_percent_of_the_mean_size": 7.3, "mean_absolute_difference_in_changes_between_members_as_percent_of_their_mean_size": 31.4}, "HISS against r²SCAN": {"on_each_member's_sign": {"agree": 7, "disagree": 0}, "on_each_pair's_order": {"agree": 8, "disagree": 0, "too_close_to_tell": 13}, "mean_difference": -1.8, "mean_absolute_difference_as_percent_of_the_mean_size": 17.4, "mean_absolute_difference_in_changes_between_members_as_percent_of_their_mean_size": 38.7}, "DD-PBE0 against r²SCAN": {"on_each_member's_sign": {"agree": 7, "disagree": 0}, "on_each_pair's_order": {"agree": 0, "disagree": 11, "too_close_to_tell": 10}, "mean_difference": -1.34, "mean_absolute_difference_as_percent_of_the_mean_size": 13.0, "mean_absolute_difference_in_changes_between_members_as_percent_of_their_mean_size": 195.6}, "DD-RSH-CAM against r²SCAN": {"on_each_member's_sign": {"agree": 7, "disagree": 0}, "on_each_pair's_order": {"agree": 0, "disagree": 10, "too_close_to_tell": 11}, "mean_difference": -2.08, "mean_absolute_difference_as_percent_of_the_mean_size": 20.0, "mean_absolute_difference_in_changes_between_members_as_percent_of_their_mean_size": 195.6}}}, {"quantity": "conduction edge against a reference at the O atoms, in eV", "methods_and_checks": ["Plane-wave PAW calculations in the DFT code, on periodic amorphous cells of about 72 metal atoms, which a learned potential quenched and r²SCAN relaxed. The other methods are single points there, and the nuclei are at rest. DD-PBE0 has 1/ε∞ of exact exchange, and HISS is a double range-separated hybrid. DD-RSH-CAM has Thomas and Fermi's range here, counting the d shells, which isn't fitted to ε(q) as the published method's is. Each value is from six to eight cells, which the methods share, so they can agree on a difference that is only the cells' scatter. Cells that began to crystallise were dropped, and r²SCAN aged the rest by keeping the lower forms that passing defects set off. Real films are sputtered or grown, and not quenched. An edge's zero is the electrostatic potential within 0.5 Å of the O nuclei, less the free atom's, as a mean. It depends on the PAW datasets, so only changes between films in one method mean anything. Those aren't band offsets, since the zero moves with O's neighbours, as a core level does."], "members": [{"member": "In:Ga:Zn = 1:0:0, cooled at 30 K/ps", "note": "r²SCAN's standard error over 7 cells is 0.01. The two DD hybrids take 1/ε∞ = 0.243.", "r²SCAN": -9.45, "TASK": -9.09, "HSE06": -9.21, "HISS": -9.33, "DD-PBE0": -8.95, "DD-RSH-CAM": -8.98}, {"member": "In:Ga:Zn = 3:1:0, cooled at 10 K/ps", "note": "r²SCAN's standard error over 8 cells is 0.008. The two DD hybrids take 1/ε∞ = 0.255.", "r²SCAN": -9.13, "TASK": -8.73, "HSE06": -8.88, "HISS": -8.97, "DD-PBE0": -8.58, "DD-RSH-CAM": -8.61}, {"member": "In:Ga:Zn = 2:1:0, cooled at 10 K/ps", "note": "r²SCAN's standard error over 8 cells is 0.007. The two DD hybrids take 1/ε∞ = 0.259.", "r²SCAN": -9.01, "TASK": -8.59, "HSE06": -8.74, "HISS": -8.83, "DD-PBE0": -8.44, "DD-RSH-CAM": -8.46}, {"member": "In:Ga:Zn = 1:1:0, cooled at 10 K/ps", "note": "r²SCAN's standard error over 8 cells is 0.006. The two DD hybrids take 1/ε∞ = 0.275.", "r²SCAN": -8.76, "TASK": -8.28, "HSE06": -8.47, "HISS": -8.55, "DD-PBE0": -8.12, "DD-RSH-CAM": -8.14}, {"member": "In:Ga:Zn = 1:2:0, cooled at 10 K/ps", "note": "r²SCAN's standard error over 8 cells is 0.008. The two DD hybrids take 1/ε∞ = 0.284.", "r²SCAN": -8.5, "TASK": -7.98, "HSE06": -8.19, "HISS": -8.25, "DD-PBE0": -7.81, "DD-RSH-CAM": -7.82}, {"member": "In:Ga:Zn = 1:5:0, cooled at 10 K/ps", "note": "r²SCAN's standard error over 8 cells is 0.01. The two DD hybrids take 1/ε∞ = 0.298.", "r²SCAN": -8.2, "TASK": -7.62, "HSE06": -7.87, "HISS": -7.92, "DD-PBE0": -7.45, "DD-RSH-CAM": -7.44}, {"member": "In:Ga:Zn = 0:1:0, cooled at 10 K/ps", "note": "r²SCAN's standard error over 8 cells is 0.01. The two DD hybrids take 1/ε∞ = 0.307.", "r²SCAN": -7.83, "TASK": -7.17, "HSE06": -7.47, "HISS": -7.48, "DD-PBE0": -7.0, "DD-RSH-CAM": -6.98}], "agreement": {"margin": 0.03, "all methods": {"on_each_member's_sign": {"agree": 7, "disagree": 0}, "on_each_pair's_order": {"agree": 21, "disagree": 0}}, "TASK against r²SCAN": {"on_each_member's_sign": {"agree": 7, "disagree": 0}, "on_each_pair's_order": {"agree": 21, "disagree": 0}, "mean_difference": 0.489, "mean_absolute_difference_as_percent_of_the_mean_size": 5.6, "mean_absolute_difference_in_changes_between_members_as_percent_of_their_mean_size": 18.8}, "HSE06 against r²SCAN": {"on_each_member's_sign": {"agree": 7, "disagree": 0}, "on_each_pair's_order": {"agree": 21, "disagree": 0}, "mean_difference": 0.293, "mean_absolute_difference_as_percent_of_the_mean_size": 3.4, "mean_absolute_difference_in_changes_between_members_as_percent_of_their_mean_size": 7.7}, "HISS against r²SCAN": {"on_each_member's_sign": {"agree": 7, "disagree": 0}, "on_each_pair's_order": {"agree": 21, "disagree": 0}, "mean_difference": 0.221, "mean_absolute_difference_as_percent_of_the_mean_size": 2.5, "mean_absolute_difference_in_changes_between_members_as_percent_of_their_mean_size": 13.8}, "DD-PBE0 against r²SCAN": {"on_each_member's_sign": {"agree": 7, "disagree": 0}, "on_each_pair's_order": {"agree": 21, "disagree": 0}, "mean_difference": 0.647, "mean_absolute_difference_as_percent_of_the_mean_size": 7.4, "mean_absolute_difference_in_changes_between_members_as_percent_of_their_mean_size": 20.9}, "DD-RSH-CAM against r²SCAN": {"on_each_member's_sign": {"agree": 7, "disagree": 0}, "on_each_pair's_order": {"agree": 21, "disagree": 0}, "mean_difference": 0.636, "mean_absolute_difference_as_percent_of_the_mean_size": 7.3, "mean_absolute_difference_in_changes_between_members_as_percent_of_their_mean_size": 24.2}}}, {"quantity": "electron's effective mass, in m₀", "methods_and_checks": ["Plane-wave PAW calculations in the DFT code, on periodic amorphous cells of about 72 metal atoms, which a learned potential quenched and r²SCAN relaxed. The other methods are single points there, and the nuclei are at rest. Each value is from six to eight cells, which the methods share, so they can agree on a difference that is only the cells' scatter. Cells that began to crystallise were dropped, and r²SCAN aged the rest by keeping the lower forms that passing defects set off. Real films are sputtered or grown, and not quenched. The mass is the mean of three at the conduction band's minimum, with no carriers."], "members": [{"member": "In:Ga:Zn = 1:0:0, cooled at 30 K/ps", "note": "r²SCAN's standard error over 7 cells is 0.001.", "r²SCAN": 0.19, "TASK": 0.239, "HSE06": 0.213}, {"member": "In:Ga:Zn = 3:1:0, cooled at 10 K/ps", "note": "r²SCAN's standard error over 8 cells is 0.001.", "r²SCAN": 0.209, "TASK": 0.259, "HSE06": 0.23}, {"member": "In:Ga:Zn = 2:1:0, cooled at 10 K/ps", "note": "r²SCAN's standard error over 8 cells is 0.001.", "r²SCAN": 0.214, "TASK": 0.264, "HSE06": 0.234}, {"member": "In:Ga:Zn = 1:1:0, cooled at 10 K/ps", "note": "r²SCAN's standard error over 8 cells is 0.001.", "r²SCAN": 0.237, "TASK": 0.29, "HSE06": 0.257}, {"member": "In:Ga:Zn = 1:2:0, cooled at 10 K/ps", "note": "r²SCAN's standard error over 8 cells is 0.002.", "r²SCAN": 0.251, "TASK": 0.305, "HSE06": 0.27}, {"member": "In:Ga:Zn = 1:5:0, cooled at 10 K/ps", "note": "r²SCAN's standard error over 8 cells is 0.002.", "r²SCAN": 0.272, "TASK": 0.328, "HSE06": 0.289}, {"member": "In:Ga:Zn = 0:1:0, cooled at 10 K/ps", "note": "r²SCAN's standard error over 8 cells is 0.002.", "r²SCAN": 0.284, "TASK": 0.334, "HSE06": 0.298}], "agreement": {"margin": 0.004, "all methods": {"on_each_member's_sign": {"agree": 7, "disagree": 0}, "on_each_pair's_order": {"agree": 20, "disagree": 0, "too_close_to_tell": 1}}, "TASK against r²SCAN": {"on_each_member's_sign": {"agree": 7, "disagree": 0}, "on_each_pair's_order": {"agree": 21, "disagree": 0}, "mean_difference": 0.0517, "mean_absolute_difference_as_percent_of_the_mean_size": 21.8, "mean_absolute_difference_in_changes_between_members_as_percent_of_their_mean_size": 7.2}, "HSE06 against r²SCAN": {"on_each_member's_sign": {"agree": 7, "disagree": 0}, "on_each_pair's_order": {"agree": 20, "disagree": 0, "too_close_to_tell": 1}, "mean_difference": 0.0191, "mean_absolute_difference_as_percent_of_the_mean_size": 8.1, "mean_absolute_difference_in_changes_between_members_as_percent_of_their_mean_size": 8.1}}}, {"quantity": "optical permittivity ε∞", "methods_and_checks": ["Plane-wave PAW calculations in the DFT code, on periodic amorphous cells of about 72 metal atoms, which a learned potential quenched and r²SCAN relaxed. The other methods are single points there, and the nuclei are at rest. Each value is from six to eight cells, which the methods share, so they can agree on a difference that is only the cells' scatter. Cells that began to crystallise were dropped, and r²SCAN aged the rest by keeping the lower forms that passing defects set off. Real films are sputtered or grown, and not quenched. DD-PBE0's share of exact exchange is here 1.11 over r²SCAN's ε∞ of the cell."], "members": [{"member": "In:Ga:Zn = 1:0:0, cooled at 30 K/ps", "note": "r²SCAN's standard error over 7 cells is 0.02.", "r²SCAN": 4.51, "DD-PBE0": 4.11}, {"member": "In:Ga:Zn = 3:1:0, cooled at 10 K/ps", "note": "r²SCAN's standard error over 8 cells is 0.01.", "r²SCAN": 4.28, "DD-PBE0": 3.92}, {"member": "In:Ga:Zn = 2:1:0, cooled at 10 K/ps", "note": "r²SCAN's standard error over 8 cells is 0.02.", "r²SCAN": 4.22, "DD-PBE0": 3.86}, {"member": "In:Ga:Zn = 1:1:0, cooled at 10 K/ps", "note": "r²SCAN's standard error over 8 cells is 0.01.", "r²SCAN": 3.98, "DD-PBE0": 3.63}, {"member": "In:Ga:Zn = 1:2:0, cooled at 10 K/ps", "note": "r²SCAN's standard error over 8 cells is 0.02.", "r²SCAN": 3.85, "DD-PBE0": 3.52}, {"member": "In:Ga:Zn = 1:5:0, cooled at 10 K/ps", "note": "r²SCAN's standard error over 8 cells is 0.02.", "r²SCAN": 3.67, "DD-PBE0": 3.36}, {"member": "In:Ga:Zn = 0:1:0, cooled at 10 K/ps", "note": "r²SCAN's standard error over 8 cells is 0.02.", "r²SCAN": 3.55, "DD-PBE0": 3.26}], "agreement": {"margin": 0.05, "DD-PBE0 against r²SCAN": {"on_each_member's_sign": {"agree": 7, "disagree": 0}, "on_each_pair's_order": {"agree": 21, "disagree": 0}, "mean_difference": -0.343, "mean_absolute_difference_as_percent_of_the_mean_size": 8.6, "mean_absolute_difference_in_changes_between_members_as_percent_of_their_mean_size": 10.3}}}, {"quantity": "ions' part of the static permittivity", "methods_and_checks": ["Plane-wave PAW calculations in the DFT code, on periodic amorphous cells of about 72 metal atoms, which a learned potential quenched and r²SCAN relaxed. The other methods are single points there, and the nuclei are at rest. Each value is from six to eight cells, which the methods share, so they can agree on a difference that is only the cells' scatter. Cells that began to crystallise were dropped, and r²SCAN aged the rest by keeping the lower forms that passing defects set off. Real films are sputtered or grown, and not quenched. The ions' part is harmonic and at fixed strain, and one soft mode can raise it greatly, so a film's is its cells' median."], "members": [{"member": "In:Ga:Zn = 1:0:0, cooled at 30 K/ps", "note": "r²SCAN's standard error over 7 cells is 0.6.", "r²SCAN": 11.8}, {"member": "In:Ga:Zn = 3:1:0, cooled at 10 K/ps", "note": "r²SCAN's standard error over 8 cells is 0.3.", "r²SCAN": 11.1}, {"member": "In:Ga:Zn = 2:1:0, cooled at 10 K/ps", "note": "r²SCAN's standard error over 8 cells is 0.3.", "r²SCAN": 11.0}, {"member": "In:Ga:Zn = 1:1:0, cooled at 10 K/ps", "note": "r²SCAN's standard error over 8 cells is 0.2.", "r²SCAN": 9.3}, {"member": "In:Ga:Zn = 1:2:0, cooled at 10 K/ps", "note": "r²SCAN's standard error over 8 cells is 0.8.", "r²SCAN": 9.2}, {"member": "In:Ga:Zn = 1:5:0, cooled at 10 K/ps", "note": "r²SCAN's standard error over 8 cells is 0.2.", "r²SCAN": 8.5}, {"member": "In:Ga:Zn = 0:1:0, cooled at 10 K/ps", "note": "r²SCAN's standard error over 8 cells is 0.2.", "r²SCAN": 7.9}]}, {"quantity": "density, in g/cm³", "methods_and_checks": ["Plane-wave PAW calculations in the DFT code, on periodic amorphous cells of about 72 metal atoms, which a learned potential quenched and r²SCAN relaxed. The other methods are single points there, and the nuclei are at rest. Each value is from six to eight cells, which the methods share, so they can agree on a difference that is only the cells' scatter. Cells that began to crystallise were dropped, and r²SCAN aged the rest by keeping the lower forms that passing defects set off. Real films are sputtered or grown, and not quenched."], "members": [{"member": "In:Ga:Zn = 1:0:0, cooled at 30 K/ps", "note": "r²SCAN's standard error over 7 cells is 0.04.", "r²SCAN": 6.77}, {"member": "In:Ga:Zn = 3:1:0, cooled at 10 K/ps", "note": "r²SCAN's standard error over 8 cells is 0.03.", "r²SCAN": 6.51}, {"member": "In:Ga:Zn = 2:1:0, cooled at 10 K/ps", "note": "r²SCAN's standard error over 8 cells is 0.03.", "r²SCAN": 6.44}, {"member": "In:Ga:Zn = 1:1:0, cooled at 10 K/ps", "note": "r²SCAN's standard error over 8 cells is 0.03.", "r²SCAN": 6.02}, {"member": "In:Ga:Zn = 1:2:0, cooled at 10 K/ps", "note": "r²SCAN's standard error over 8 cells is 0.03.", "r²SCAN": 5.82}, {"member": "In:Ga:Zn = 1:5:0, cooled at 10 K/ps", "note": "r²SCAN's standard error over 8 cells is 0.03.", "r²SCAN": 5.5}, {"member": "In:Ga:Zn = 0:1:0, cooled at 10 K/ps", "note": "r²SCAN's standard error over 8 cells is 0.03.", "r²SCAN": 5.26}]}, {"quantity": "mean In–O bond, in Å", "methods_and_checks": ["Plane-wave PAW calculations in the DFT code, on periodic amorphous cells of about 72 metal atoms, which a learned potential quenched and r²SCAN relaxed. The other methods are single points there, and the nuclei are at rest. Each value is from six to eight cells, which the methods share, so they can agree on a difference that is only the cells' scatter. Cells that began to crystallise were dropped, and r²SCAN aged the rest by keeping the lower forms that passing defects set off. Real films are sputtered or grown, and not quenched. A metal atom is bonded to each O within 2.65 Å for In, 2.4 for Ga and 2.5 for Zn."], "members": [{"member": "In:Ga:Zn = 1:0:0, cooled at 30 K/ps", "note": "r²SCAN's standard error over 7 cells is 0.003.", "r²SCAN": 2.179}, {"member": "In:Ga:Zn = 3:1:0, cooled at 10 K/ps", "note": "r²SCAN's standard error over 8 cells is 0.002.", "r²SCAN": 2.187}, {"member": "In:Ga:Zn = 2:1:0, cooled at 10 K/ps", "note": "r²SCAN's standard error over 8 cells is 0.002.", "r²SCAN": 2.19}, {"member": "In:Ga:Zn = 1:1:0, cooled at 10 K/ps", "note": "r²SCAN's standard error over 8 cells is 0.003.", "r²SCAN": 2.178}, {"member": "In:Ga:Zn = 1:2:0, cooled at 10 K/ps", "note": "r²SCAN's standard error over 8 cells is 0.002.", "r²SCAN": 2.176}, {"member": "In:Ga:Zn = 1:5:0, cooled at 10 K/ps", "note": "r²SCAN's standard error over 8 cells is 0.003.", "r²SCAN": 2.179}]}, {"quantity": "mean number of bonds of In", "methods_and_checks": ["Plane-wave PAW calculations in the DFT code, on periodic amorphous cells of about 72 metal atoms, which a learned potential quenched and r²SCAN relaxed. The other methods are single points there, and the nuclei are at rest. Each value is from six to eight cells, which the methods share, so they can agree on a difference that is only the cells' scatter. Cells that began to crystallise were dropped, and r²SCAN aged the rest by keeping the lower forms that passing defects set off. Real films are sputtered or grown, and not quenched. A metal atom is bonded to each O within 2.65 Å for In, 2.4 for Ga and 2.5 for Zn."], "members": [{"member": "In:Ga:Zn = 1:0:0, cooled at 30 K/ps", "note": "r²SCAN's standard error over 7 cells is 0.03.", "r²SCAN": 5.5}, {"member": "In:Ga:Zn = 3:1:0, cooled at 10 K/ps", "note": "r²SCAN's standard error over 8 cells is 0.02.", "r²SCAN": 5.61}, {"member": "In:Ga:Zn = 2:1:0, cooled at 10 K/ps", "note": "r²SCAN's standard error over 8 cells is 0.03.", "r²SCAN": 5.67}, {"member": "In:Ga:Zn = 1:1:0, cooled at 10 K/ps", "note": "r²SCAN's standard error over 8 cells is 0.04.", "r²SCAN": 5.52}, {"member": "In:Ga:Zn = 1:2:0, cooled at 10 K/ps", "note": "r²SCAN's standard error over 8 cells is 0.05.", "r²SCAN": 5.5}, {"member": "In:Ga:Zn = 1:5:0, cooled at 10 K/ps", "note": "r²SCAN's standard error over 8 cells is 0.05.", "r²SCAN": 5.55}]}, {"quantity": "mean number of bonds of O", "methods_and_checks": ["Plane-wave PAW calculations in the DFT code, on periodic amorphous cells of about 72 metal atoms, which a learned potential quenched and r²SCAN relaxed. The other methods are single points there, and the nuclei are at rest. Each value is from six to eight cells, which the methods share, so they can agree on a difference that is only the cells' scatter. Cells that began to crystallise were dropped, and r²SCAN aged the rest by keeping the lower forms that passing defects set off. Real films are sputtered or grown, and not quenched. A metal atom is bonded to each O within 2.65 Å for In, 2.4 for Ga and 2.5 for Zn."], "members": [{"member": "In:Ga:Zn = 1:0:0, cooled at 30 K/ps", "note": "r²SCAN's standard error over 7 cells is 0.02.", "r²SCAN": 3.67}, {"member": "In:Ga:Zn = 3:1:0, cooled at 10 K/ps", "note": "r²SCAN's standard error over 8 cells is 0.01.", "r²SCAN": 3.55}, {"member": "In:Ga:Zn = 2:1:0, cooled at 10 K/ps", "note": "r²SCAN's standard error over 8 cells is 0.02.", "r²SCAN": 3.54}, {"member": "In:Ga:Zn = 1:1:0, cooled at 10 K/ps", "note": "r²SCAN's standard error over 8 cells is 0.02.", "r²SCAN": 3.32}, {"member": "In:Ga:Zn = 1:2:0, cooled at 10 K/ps", "note": "r²SCAN's standard error over 8 cells is 0.02.", "r²SCAN": 3.23}, {"member": "In:Ga:Zn = 1:5:0, cooled at 10 K/ps", "note": "r²SCAN's standard error over 8 cells is 0.02.", "r²SCAN": 3.11}, {"member": "In:Ga:Zn = 0:1:0, cooled at 10 K/ps", "note": "r²SCAN's standard error over 8 cells is 0.01.", "r²SCAN": 3.07}]}, {"quantity": "mean Ga–O bond, in Å", "methods_and_checks": ["Plane-wave PAW calculations in the DFT code, on periodic amorphous cells of about 72 metal atoms, which a learned potential quenched and r²SCAN relaxed. The other methods are single points there, and the nuclei are at rest. Each value is from six to eight cells, which the methods share, so they can agree on a difference that is only the cells' scatter. Cells that began to crystallise were dropped, and r²SCAN aged the rest by keeping the lower forms that passing defects set off. Real films are sputtered or grown, and not quenched. A metal atom is bonded to each O within 2.65 Å for In, 2.4 for Ga and 2.5 for Zn."], "members": [{"member": "In:Ga:Zn = 3:1:0, cooled at 10 K/ps", "note": "r²SCAN's standard error over 8 cells is 0.006.", "r²SCAN": 1.908}, {"member": "In:Ga:Zn = 2:1:0, cooled at 10 K/ps", "note": "r²SCAN's standard error over 8 cells is 0.005.", "r²SCAN": 1.918}, {"member": "In:Ga:Zn = 1:1:0, cooled at 10 K/ps", "note": "r²SCAN's standard error over 8 cells is 0.004.", "r²SCAN": 1.901}, {"member": "In:Ga:Zn = 1:2:0, cooled at 10 K/ps", "note": "r²SCAN's standard error over 8 cells is 0.004.", "r²SCAN": 1.907}, {"member": "In:Ga:Zn = 1:5:0, cooled at 10 K/ps", "note": "r²SCAN's standard error over 8 cells is 0.003.", "r²SCAN": 1.903}, {"member": "In:Ga:Zn = 0:1:0, cooled at 10 K/ps", "note": "r²SCAN's standard error over 8 cells is 0.002.", "r²SCAN": 1.913}]}, {"quantity": "mean number of bonds of Ga", "methods_and_checks": ["Plane-wave PAW calculations in the DFT code, on periodic amorphous cells of about 72 metal atoms, which a learned potential quenched and r²SCAN relaxed. The other methods are single points there, and the nuclei are at rest. Each value is from six to eight cells, which the methods share, so they can agree on a difference that is only the cells' scatter. Cells that began to crystallise were dropped, and r²SCAN aged the rest by keeping the lower forms that passing defects set off. Real films are sputtered or grown, and not quenched. A metal atom is bonded to each O within 2.65 Å for In, 2.4 for Ga and 2.5 for Zn."], "members": [{"member": "In:Ga:Zn = 3:1:0, cooled at 10 K/ps", "note": "r²SCAN's standard error over 8 cells is 0.06.", "r²SCAN": 4.49}, {"member": "In:Ga:Zn = 2:1:0, cooled at 10 K/ps", "note": "r²SCAN's standard error over 8 cells is 0.05.", "r²SCAN": 4.59}, {"member": "In:Ga:Zn = 1:1:0, cooled at 10 K/ps", "note": "r²SCAN's standard error over 8 cells is 0.04.", "r²SCAN": 4.44}, {"member": "In:Ga:Zn = 1:2:0, cooled at 10 K/ps", "note": "r²SCAN's standard error over 8 cells is 0.04.", "r²SCAN": 4.51}, {"member": "In:Ga:Zn = 1:5:0, cooled at 10 K/ps", "note": "r²SCAN's standard error over 8 cells is 0.04.", "r²SCAN": 4.48}, {"member": "In:Ga:Zn = 0:1:0, cooled at 10 K/ps", "note": "r²SCAN's standard error over 8 cells is 0.02.", "r²SCAN": 4.6}]}]}